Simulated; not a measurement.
{"formula": "MoO(PO4)", "space_group": "Pnma", "property": "altermagnetism and spin splitting", "method": {"name": "r²SCAN+U (U = 2.7 eV on Mo)", "program": "dft", "known_error": "Its classing of a given order agreed with a second analysis for all 137 antiferromagnets in our tests, so it is as sure as the calculated order and structure."}, "notes": ["The remaining notes are on the crystal's structure and ground state.", "The gap in r²SCAN+U may be too narrow, but a U on Mo or W can also open a gap in a crystal that is really a metal.", "r²SCAN+U can choose the wrong magnetic order, or give one to a crystal that really has none.", "A U can give moments to a compound with one d electron that really has none, as it does the metal SrVO₃, and VO₂, whose ions really pair."], "caution": "The crystal's structure or ground state is in some doubt; see the notes after the results.", "values": {"is_altermagnet": false, "largest_spin_moment_within_a_sphere_μB": 0.43, "best_other_order_less_best_altermagnet_meV_per_magnetic_atom": -7.1}, "structure": {"cell": {"a": 7.632, "b": 6.366, "c": 7.38}, "sites": [["Mo", "4c", 0.1717, 0.25, 0.227], ["P", "4c", 0.3765, 0.25, 0.6204], ["O", "4c", 0.0474, 0.25, 0.9901], ["O", "4c", 0.2182, 0.25, 0.4933], ["O", "4c", 0.3871, 0.25, 0.1719], ["O", "8d", 0.1289, 0.5581, 0.2456]], "relaxed_in": "r²SCAN+U (U = 2.7 eV on Mo)", "starting_structure": "a calculated one from the Alexandria database"}, "ground_state": {"method": "r²SCAN+U", "program": "dft", "energy_above_hull_meV_per_atom": 8, "magnetic_order": "antiferromagnetic"}, "notes_on_the_results": {"notes": ["In the calculated order, spins are parallel out to 3.83 Å, and opposed in all of the Mo–Mo pairs at 5.02 Å and in all at 5.31 Å. The real crystal's pattern can be another.", "It isn't an altermagnet, since an inversion takes one spin's atoms to the other's, which makes the two spins' bands the same at every k-point. Of the orders that were searched, the best altermagnet lies 7.1 meV per Mo higher. That compares the best order of each sort on the structure and k-points of the search's rougher runs, and so leaves out what each gains by relaxing.", "The remaining notes are on the crystal's structure and ground state.", "The crystal lies 8 meV per atom above another structure of this formula, one from the Materials Project in space group P4/n."]}}